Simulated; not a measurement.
{"formula": "SnGeSe2", "space_group": "Pmc2_1", "property": "band gap", "method": {"name": "HSE06, without phonons or spin–orbit coupling, but for the values that name the coupling", "program": "dft", "known_error": "In our tests on 150 semiconductors to which it gave 1 to 4 eV, HSE06 missed the measured gap by 0.3 eV on average, and was up to about 1 eV too narrow in ionic ones."}, "notes": ["HSE06's band edges were sought on its k-mesh, at points where the ground state's bands lie at or near their edges, and where its own levels pointed to a narrower gap. So a place that symmetry doesn't fix is usually taken from those bands, and is only rough.", "The change that spin–orbit coupling makes to the gap is from HSE06 made self-consistent with it.", "Coordinates of k are in the reciprocal axes of the conventional cell."], "values": {"band_gap_eV": 1.13, "gap_type": "indirect", "valence_top_at": "zone-boundary point k = (0, 0.5, 0)", "conduction_bottom_at": "near k = (0.5, 0.1, 0)", "least_direct_gap_eV": 1.48, "least_direct_gap_at": "near k = (0, 0.45, 0)", "band_gap_with_spin_orbit_eV": 1.1, "least_direct_gap_with_spin_orbit_eV": 1.41}, "structure": {"cell": {"a": 3.951, "b": 4.58, "c": 11.187}, "sites": [["Sn", "2a", 0, 0.1354, 0], ["Ge", "2b", 0.5, 0.3762, 0.2366], ["Se", "2a", 0, 0.261, 0.7542], ["Se", "2b", 0.5, 0.2692, 0.4585]], "relaxed_in": "r²SCAN+rVV10", "starting_structure": "a calculated one from the Materials Project"}, "ground_state": {"method": "r²SCAN+rVV10", "program": "dft", "energy_above_hull_meV_per_atom": 21, "band_gap_eV": 0.94, "band_gap_with_spin_orbit_eV": 0.87, "magnetic_order": "none"}, "run_times": {"this_property": ["HSE06 single point with band energies, 2 runs (8 atoms): 28 s (18 k-points, bands at 4 k-points) and 51 s (72 k-points, bands at 9 k-points) on 16 vCPUs (Intel Xeon).", "HSE06+SOC single point with band energies (8 atoms, 18 k-points, bands at 4 k-points): 89 s on 16 vCPUs (AMD EPYC).", "Together these used 45 vCPU-minutes."]}}